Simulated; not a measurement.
{"series": "adsorption of a growth species, as the face changes (reaction: GaCH₃(g) → GaCH₃*; crystal: InN; cover: H)", "what_changes": "the face", "about": "These values are gathered from the members' own records, and the series may have further members that aren't given here. A pair of members is compared in the methods that have both. The methods disagree on it if two put it in opposite orders, each by more than any stated margin, and it's otherwise too close to tell if one is within that margin. Signs are counted likewise. A percentage is null where the mean size is within the margin. Agreement between methods doesn't show that they're right.", "quantities": [{"quantity": "the adsorption energy, in eV", "methods_and_checks": ["Plane-wave PAW DFT on slabs in the DFT code, with no zero-point terms. A learned potential proposed the structures, r²SCAN+rVV10 converged them, and any other method is a single point on those. This sort of step hasn't been checked against measurements. Where 17 of our saddles' energies from the gas were set against experiments, mostly for small molecules on silicon and metals, r²SCAN+rVV10 was off by 0.38 eV on average (70% of their mean size), and too low in 16. On the same structures the error was 0.30 eV (55%) in rev-vdW-DF2, 0.28 eV (51%) in RPBE. RPBE has no dispersion term, so can put a state that dispersion binds, as it does a large adsorbed molecule, far too high. The methods' agreement is therefore also counted without it."], "members": [{"member": "(000-1), with one top atom in four uncovered", "r²SCAN+rVV10": -1.65, "HSE06-D3(BJ)": -1.63, "rev-vdW-DF2": -1.39, "RPBE": -0.73}, {"member": "(0001), with one top atom in four uncovered", "r²SCAN+rVV10": -2.6, "HSE06-D3(BJ)": -2.57, "rev-vdW-DF2": -2.15, "RPBE": -1.65}, {"member": "(0001)-2×2 with N adatoms", "note": "Its own record lists a doubt. It opens a bond of the surface's as it binds.", "r²SCAN+rVV10": -2.64, "HSE06-D3(BJ)": -2.71, "rev-vdW-DF2": -2.2, "RPBE": -1.75}], "agreement": {"margin": 0.03, "all methods but RPBE": {"on_each_member's_sign": {"agree": 3, "disagree": 0}, "on_each_pair's_order": {"agree": 3, "disagree": 0}}, "all methods": {"on_each_member's_sign": {"agree": 3, "disagree": 0}, "on_each_pair's_order": {"agree": 3, "disagree": 0}}, "HSE06-D3(BJ) against r²SCAN+rVV10": {"on_each_member's_sign": {"agree": 3, "disagree": 0}, "on_each_pair's_order": {"agree": 3, "disagree": 0}, "mean_difference": -0.00667, "mean_absolute_difference_as_percent_of_the_mean_size": 1.7, "mean_absolute_difference_in_changes_between_members_as_percent_of_their_mean_size": 10.1}, "rev-vdW-DF2 against r²SCAN+rVV10": {"on_each_member's_sign": {"agree": 3, "disagree": 0}, "on_each_pair's_order": {"agree": 3, "disagree": 0}, "mean_difference": 0.383, "mean_absolute_difference_as_percent_of_the_mean_size": 16.7, "mean_absolute_difference_in_changes_between_members_as_percent_of_their_mean_size": 19.2}, "RPBE against r²SCAN+rVV10": {"on_each_member's_sign": {"agree": 3, "disagree": 0}, "on_each_pair's_order": {"agree": 3, "disagree": 0}, "mean_difference": 0.92, "mean_absolute_difference_as_percent_of_the_mean_size": 40.1, "mean_absolute_difference_in_changes_between_members_as_percent_of_their_mean_size": 6.1}}}]}